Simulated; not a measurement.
{"formula": "Tl5Se2I", "space_group": "I4/mcm", "property": "infrared spectrum", "method": {"name": "r²SCAN+rVV10, from the harmonic vibrations at Γ and the Born charges, with the response to a field in r²SCAN", "program": "dft", "known_error": "In our tests of r²SCAN on 200 measured infrared and Raman lines of 41 crystals, half of the frequencies were within 1.6% and nine in ten within 7%, soft ones worst, but no intensity was compared with a measurement."}, "notes": ["By symmetry, the optical modes are 3A1g + 2B1g + 3B2g + 5Eg, seen in Raman spectra alone; 4A2u + 7Eu, seen in infrared spectra alone; and 2A1u + 3A2g + 3B1u + B2u, seen in neither.", "The lines are at their harmonic, transverse frequencies. Stability away from Γ wasn't calculated. Intensities are areas, averaged over directions and for a mole of the formula as it's written. A relative one has the largest as 100, and is null where symmetry forbids the line. Brackets give the direction of the field that is absorbed. Only the main shares of the kinetic energy are given.", "The values leave out spin–orbit coupling.", "The remaining notes are on the crystal's structure and ground state.", "Without spin–orbit coupling, a narrow gap in r²SCAN+rVV10 of a compound of Sb, Te, Hg or Tl can be too wide as well as too narrow.", "With spin–orbit coupling a gap in r²SCAN+rVV10 is usually too narrow, so it needn't be nearer the real one than the gap without."], "structure": {"cell": {"a": 8.671, "c": 13.521}, "sites": [["Tl", "4c", 0, 0, 0], ["Tl", "16l", 0.1436, 0.6436, 0.1399], ["Se", "8h", 0.3385, 0.8385, 0], ["I", "4a", 0, 0, 0.25]], "relaxed_in": "r²SCAN+rVV10", "starting_structure": "a calculated one from the Materials Project"}, "values": {"infrared_active_lines": 11, "strongest_line_cm-1": 65, "its_intensity_km_per_mol": 587, "total_intensity_km_per_mol": 1656, "highest_polar_longitudinal_frequency_cm-1": 131, "lines": [{"frequency_cm-1": 29, "symmetry": "A2u (∥ c)", "relative_intensity": 3, "raman_active": false, "kinetic_energy": "Tl 71%, I 28%"}, {"frequency_cm-1": 30, "symmetry": "Eg", "relative_intensity": null, "raman_active": true, "kinetic_energy": "Tl 88%"}, {"frequency_cm-1": 31, "symmetry": "Eu (⊥ c)", "relative_intensity": 0, "raman_active": false, "kinetic_energy": "Tl 98%"}, {"frequency_cm-1": 33, "symmetry": "B2u", "relative_intensity": null, "raman_active": false, "kinetic_energy": "Tl 100%"}, {"frequency_cm-1": 34, "symmetry": "Eg", "relative_intensity": null, "raman_active": true, "kinetic_energy": "Tl 96%"}, {"frequency_cm-1": 36, "symmetry": "A2g", "relative_intensity": null, "raman_active": false, "kinetic_energy": "Tl 99%"}, {"frequency_cm-1": 37, "symmetry": "B1u", "relative_intensity": null, "raman_active": false, "kinetic_energy": "Tl 94%"}, {"frequency_cm-1": 37, "symmetry": "A1u", "relative_intensity": null, "raman_active": false, "kinetic_energy": "Tl 100%"}, {"frequency_cm-1": 40, "symmetry": "B1g", "relative_intensity": null, "raman_active": true, "kinetic_energy": "Tl 99%"}, {"frequency_cm-1": 40, "symmetry": "Eg", "relative_intensity": null, "raman_active": true, "kinetic_energy": "Tl 93%"}, {"frequency_cm-1": 43, "symmetry": "Eu (⊥ c)", "relative_intensity": 2, "raman_active": false, "kinetic_energy": "Tl 96%"}, {"frequency_cm-1": 45, "symmetry": "Eu (⊥ c)", "relative_intensity": 2, "raman_active": false, "kinetic_energy": "Tl 71%, Se 16%"}, {"frequency_cm-1": 47, "symmetry": "B2g", "relative_intensity": null, "raman_active": true, "kinetic_energy": "Tl 93%"}, {"frequency_cm-1": 51, "symmetry": "A2u (∥ c)", "relative_intensity": 0, "raman_active": false, "kinetic_energy": "Tl 95%"}, {"frequency_cm-1": 51, "symmetry": "A1g", "relative_intensity": null, "raman_active": true, "kinetic_energy": "Tl 94%"}, {"frequency_cm-1": 57, "symmetry": "Eu (⊥ c)", "relative_intensity": 30, "raman_active": false, "kinetic_energy": "I 53%, Tl 41%"}, {"frequency_cm-1": 58, "symmetry": "B1u", "relative_intensity": null, "raman_active": false, "kinetic_energy": "Tl 76%, Se 24%"}, {"frequency_cm-1": 63, "symmetry": "Eg", "relative_intensity": null, "raman_active": true, "kinetic_energy": "I 92%"}, {"frequency_cm-1": 65, "symmetry": "B2g", "relative_intensity": null, "raman_active": true, "kinetic_energy": "Tl 99%"}, {"frequency_cm-1": 65, "symmetry": "Eu (⊥ c)", "relative_intensity": 100, "raman_active": false, "kinetic_energy": "Tl 63%, Se 30%"}, {"frequency_cm-1": 66, "symmetry": "A1u", "relative_intensity": null, "raman_active": false, "kinetic_energy": "Tl 100%"}, {"frequency_cm-1": 73, "symmetry": "A1g", "relative_intensity": null, "raman_active": true, "kinetic_energy": "Tl 98%"}, {"frequency_cm-1": 76, "symmetry": "Eu (⊥ c)", "relative_intensity": 29, "raman_active": false, "kinetic_energy": "Se 66%, Tl 28%"}, {"frequency_cm-1": 81, "symmetry": "A2u (∥ c)", "relative_intensity": 27, "raman_active": false, "kinetic_energy": "I 55%, Tl 39%"}, {"frequency_cm-1": 85, "symmetry": "A2g", "relative_intensity": null, "raman_active": false, "kinetic_energy": "I 99%"}, {"frequency_cm-1": 85, "symmetry": "B1u", "relative_intensity": null, "raman_active": false, "kinetic_energy": "Se 71%, Tl 29%"}, {"frequency_cm-1": 86, "symmetry": "Eg", "relative_intensity": null, "raman_active": true, "kinetic_energy": "Se 84%, Tl 16%"}, {"frequency_cm-1": 94, "symmetry": "Eu (⊥ c)", "relative_intensity": 57, "raman_active": false, "kinetic_energy": "Se 67%, Tl 26%"}, {"frequency_cm-1": 98, "symmetry": "A2u (∥ c)", "relative_intensity": 31, "raman_active": false, "kinetic_energy": "Se 78%, Tl 17%"}, {"frequency_cm-1": 100, "symmetry": "B1g", "relative_intensity": null, "raman_active": true, "kinetic_energy": "Se 99%"}, {"frequency_cm-1": 106, "symmetry": "A2g", "relative_intensity": null, "raman_active": false, "kinetic_energy": "Se 100%"}, {"frequency_cm-1": 115, "symmetry": "A1g", "relative_intensity": null, "raman_active": true, "kinetic_energy": "Se 92%"}, {"frequency_cm-1": 126, "symmetry": "B2g", "relative_intensity": null, "raman_active": true, "kinetic_energy": "Se 92%"}]}, "ground_state": {"method": "r²SCAN+rVV10", "program": "dft", "energy_above_hull_meV_per_atom": 0, "magnetic_order": "none"}, "notes_on_the_results": {"notes": ["The Born charges, as means over directions and each element's atoms, are 2.08 for Tl, −3.92 for Se and −2.59 for I. A line's dipole needn't follow from the mean Born charges, since their principal values run from 1.64 to 2.43 for Tl and from −4.96 to −2.97 for Se."]}, "run_times": {"this_property": ["r²SCAN+rVV10 finite-difference Γ-point phonons with their ground state (16 atoms, 75 k-points): 2.5 min on 16 vCPUs (Intel Xeon).", "r²SCAN DFPT permittivity and Born charges with their ground state (16 atoms, 75 k-points, further k-points of its own for the field's response): 92 s on 16 vCPUs (AMD EPYC).", "Together these used 64 vCPU-minutes."]}}